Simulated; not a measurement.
{"formula": "ZnTiF6", "space_group": "R-3", "property": "point defect", "of": {"defect": "Zn vacancy"}, "method": {"name": "r²SCAN supercell at one k-point, searched from several starting structures in PBEsol, corrected for its size, and set against HSE06's band edges", "program": "VASP 6.6.1, with our DFT code for the band edges and the permittivity, and pydefect 0.10.1 for the correction", "known_error": "This sort of defect wasn't checked systematically, but donors' levels deeper than 0.1 eV were 0.4 eV from measured ones on average, and anion vacancies' 0.6 eV, and localised holes were up to 0.8 eV too deep; formation energies were 0.5 eV off for Schottky and Frenkel pairs, nearly all in halides, and a like calculation of neutral oxygen vacancies was 0.8 eV off."}, "notes": ["Charges from +2 to −2 were calculated, in a supercell of 64 atoms whose images lie 10.3 Å apart. There, at one mean-value k-point, away from Γ, VASP relaxed 19 defect structures with PBEsol, and then, with r²SCAN, the best at each charge that the defect held. A relaxation stops, often at its first step in the second functional, once it is predicted to gain under 4 meV more in the first or 8 meV in the second, and that gain is counted. One that runs out of steps may have up to 50 meV left. The size correction (after Kumagai and Oba) uses a static permittivity of 8.3 to 9.2 by axis.", "The remaining notes are on the crystal's structure and ground state.", "The gap of a halide in r²SCAN is typically 25 to 35% too narrow, by our tests."], "caution": "Some of these results are doubtful; see the notes after them.", "structure": {"cell": {"a": 5.147, "c": 13.513}, "sites": [["Zn", "3a", 0, 0, 0], ["Ti", "3b", 0, 0, 0.5], ["F", "18f", 0.0135, 0.4004, 0.2468]], "relaxed_in": "r²SCAN", "starting_structure": "a calculated one from the Materials Project"}, "values": {"host_band_gap_eV": 6.54, "stable_charges": [0, -1, -2], "transition_levels": [{"charges": "0/-1", "above_valence_band_eV": null, "below_conduction_band_eV": null}, {"charges": "-1/-2", "above_valence_band_eV": 2.28, "below_conduction_band_eV": 4.26, "kind": "hole localised at the defect"}], "formation_energy_with_fermi_level_at_valence_band_top_eV": {"0": 4.26, "-1": 5.03, "-2": 7.31}, "formation_energy_with_fermi_level_in_mid_gap_eV": 0.77, "growth_for_these_energies": {"favours_the_defect": "most", "chemical_potentials_from_elements_at_0_K_eV": {"Zn": -5.98}, "in_equilibrium_with": ["F₂ gas at 1000 K and 1 bar", "solid TiF₄ from the Materials Project"]}, "opposite_growth": {"chemical_potentials_from_elements_at_0_K_eV": {"Zn": 0.0}, "in_equilibrium_with": ["elemental Zn"], "adds_to_formation_energy_eV": 5.98}, "unpaired_electrons": {"0": 0, "-1": 1, "-2": 0}, "capture_of_a_carrier": {"charge_before": -1, "captures": "electron", "zero_phonon_line_eV": 4.26, "relaxation_energy_eV": 2.75, "mean_phonon_energy_meV": 43, "huang_rhys_factor": 63.7, "classical_barrier_to_nonradiative_capture_eV": 0.21, "emission_peak_if_radiative_eV": 1.51, "emission_width_at_300_K_eV": 0.98}}, "ground_state": {"method": "r²SCAN", "program": "our DFT code", "energy_above_hull_meV_per_atom": 0, "magnetic_order": "none"}, "notes_on_the_results": {"notes": ["Aligned by the mean electrostatic potential, HSE06's valence-band top lies 1.31 eV below r²SCAN's, and its conduction-band bottom 0.67 eV above r²SCAN's, whose gap is 4.56 eV with the supercell's settings. Unless it is said below, a deep level stays put while those edges move, so its depth changes by that edge's shift.", "The level (0/−1) isn't settled, since if the localised hole comes out too deep, it comes out too near the valence band. The crossing (0/−2) doesn't depend on that, and lies 1.53 eV above the valence-band top. At the level (−1/−2) the hole is localised on a single F (one with 1 Ti neighbour). Its energy is taken from the orbital that it empties, in the distorted cell with that orbital filled, since r²SCAN would spread it out, and moves with the valence-band top from r²SCAN to HSE06.", "At a charge of −2, its 6 nearest F (at first 2.01 Å away) move about 0.1 Å outwards. At a charge of 0, one F atom nearby moves 1.1 Å towards the site, and then has 1 F at 1.43 Å. At a charge of −1 the defect has the localised hole. 92% of its orbital is on one F. The F's bond to Ti, of 1.77 Å, lengthens by 0.45 Å.", "At a charge of −1 the defect can capture an electron from the conduction-band bottom, which frees 4.26 eV. The atoms then move, by 4.4 amu^½ Å in mass-weighted distance, and give 2.75 eV to phonons, so the emission peaks at 1.51 eV. Of that relaxation, 0.65 eV is the correction for the cell's size, mostly for the ions' polarisation beyond it. The motion and its forces are only those within the cell. By the forces that set off that motion, the phonons' mean energy is 43 meV, and so the Huang–Rhys factor is 64. That makes the band 0.81 eV wide at half its height in the cold, and 0.98 eV at 300 K. The two states' parabolas cross 0.21 eV up, which is the classical barrier to capture without light. Any error in HSE06's gap passes into these energies. Stiff modes rule the phonons' mean energy, so the Huang–Rhys factor is a lower bound. The electron is taken from its band's edge, though by this method it first traps itself in this crystal, by 1.21 eV, which would lower the zero-phonon line by as much. In our tests in GaN, this method's emission peaks were 0.15 to 0.9 eV too low.", "At a charge of +2 at least one starting structure didn't settle, or rearranged the whole cell, and is left out. At a charge of 0 or above, the vacancy's holes can bond the anions around it in many ways. So further starting structures brought those anions together, or moved one towards the empty site. The most promising new structures, if any, were also relaxed in r²SCAN, and count where it finds them clearly lower. A still lower one isn't ruled out.", "By this method a hole also traps itself in the perfect crystal, by 1.22 eV, so no more than the rest of its depth binds it to the defect.", "These numbers aren't settled, and are only for information. Counted from the valence-band top, the runs put the level (0/−1) at 0.77 eV.", "F₂ is taken as no richer than at 1000 K and 1 bar, and all else is at 0 K. With the Fermi level less than 2.89 eV below the conduction-band bottom its energy is below zero, so it would form until it had pushed the Fermi level back.", "The charge −1 may not be stable, since its hole moves with a band edge that may lie far beyond HSE06's. Only the nearest neighbours are listed, so longer bonds may be left out. HSE06 often makes so wide a gap too narrow, by a few tenths of an eV or, in the widest, by over 2 eV, so levels may lie further from one edge or both than is given, and one just inside the true gap may be missed. The edges' error also passes into the formation energies of charged states, and of those with a shallow or localised carrier.", "The remaining notes are on the crystal's structure and ground state.", "An estimate puts this formula's other structure higher. It rests on a stored DFT result in ABINIT's r²SCAN, shifted by a fit to the scale of our DFT code's r²SCAN. Only the shift depends on a structure that a learned potential relaxed."]}, "run_times": {"this_property": ["Our DFT code, r²SCAN single point (8 atoms, 98 k-points): 4 s on 4 vCPUs (AMD EPYC).", "Our DFT code, HSE06 single point (8 atoms, 4×4×4 k-mesh): 8 s on 16 vCPUs (AMD EPYC).", "Our DFT code, r²SCAN single point with band energies (8 atoms, 6×6×6 k-mesh, bands at 4 k-points): 6 s on 4 vCPUs (Intel Xeon).", "Our DFT code, r²SCAN DFPT Γ-point phonons, permittivity and Born charges with their ground state (8 atoms, 98 k-points, further k-points of its own for the field's response): 15 s on 16 vCPUs (AMD EPYC).", "pydefect, finite-size charge corrections, 17 runs: 2 to 3 s each on 4 vCPUs, summing to 44 s.", "Its runs, timed or not, include those on the perfect crystal, and any on an element, but not those behind its hull of competing phases."]}}